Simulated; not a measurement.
{"property": "migration barrier of a dopant or an impurity", "host": "ZrSiO4", "host_structure": "zircon-type", "guest": "Hf", "defect": "interstitial Hf", "charge": 4, "unpaired_electrons": 0, "choice_of_charge": "A rough first look in r²SCAN tried the charges +4, +3 and +2. This one was taken as the lowest of those over part of the gap. It needn't be the stable one at a given Fermi level.", "definition": "The highest point of the lowest path that was found on which the guest can travel without end in at least one direction, counted from the defect's lowest form (a form is a relaxed local minimum), at a fixed charge and spin. As for diffusion in equilibrium, the path needn't pass through that form, though a guest that starts there has to get out of it first. The guest may take a host atom's site while that atom stays beside it (within 3.3 Å for the lowest form, unless the path has a lower one, and about 4.7 Å on the way, or 0.3 Å more in the larger cell). It leaves out the energy to form the defect, and any trapping at others.", "method": "Plane-wave PAW DFT in our DFT code, on the host's r²SCAN lattice, with the supercell fixed and all atoms free. Forms were relaxed from many starts and joined by climbing-image elastic bands, in r²SCAN at 420 eV, in 96 sites with one mean-value k-point. The search then went on from its low forms and hops in 324 sites with the Γ point. In all it took 118 relaxations and 90 bands in r²SCAN. r²SCAN's barrier is from single points on the deciding structures, at 520 eV with one mean-value k-point. HSE06's adds to each of those the change from r²SCAN to HSE06 in the 96-site cell, where both relaxed the forms and the bands. HSE06 had no search of its own. The barrier has no spin polarisation. Single points at 420 eV, with the searches' k-points, then tested the lowest form and the highest saddle against r²SCAN's triplet and, if that lay under 2.5 eV above, against a start with opposite spins. Warnings about magnetism can come from those. A charged cell has a uniform background, and no correction, which would nearly cancel in a barrier. There is no zero-point, thermal, spin–orbit or added dispersion term.", "known_errors": "Against measured barriers of interstitials, r²SCAN missed 13 in covalent semiconductors, mostly silicon, by 0.11 eV on average (at worst 0.75 too low); 5 of H, Li and He in TiO₂, SnO₂ and In₂O₃ by 0.42 eV on average (at worst 1.15 too low); and 10 loosely measured ones, most in nitrides, by 0.43 eV on average (at worst 1.15 too low). HSE06 did about as well. None was of a halogen or in HfO₂, ZrO₂ or Al₂O₃, and a measured barrier can include trapping or be along a harder direction. The search can miss a lower form or path. A second one, with other random starts and twice the effort, moved 3 of 97 barriers by over 0.1 eV. VASP, on the same structures, came within 0.02 eV of 18 r²SCAN barriers of closed-shell defects in hosts with a gap, on average, and 0.11 at worst.", "migration_barrier_eV": {"r2SCAN": 1.2, "HSE06": 1.28}, "r2SCAN_barrier_is_for_travel": "along [0 0 1]", "directions": {"about": "These are r²SCAN's as relaxed, and those by extent count from form A. Directions and planes are in the conventional cell, and stand for their equivalents, which together may span more dimensions than one path does. All but the lowest had a lighter search, and so are upper bounds.", "r2SCAN_barriers_by_extent_of_travel_eV": {"along [0 0 1]": 1.2, "in all three dimensions": 2.17}}, "path": {"about": "Structures and energies here are r²SCAN's as relaxed, before the final single points, and energies count from form A. A letter stands for all of a form's copies by symmetry, and a hop may be taken either way. Up to five of the lowest forms are listed, with those on the path. Other atoms than those named may lie well off their sites.", "forms": {"A": {"r2SCAN_energy_eV": 0.0, "is": "Hf between the sites, with a displaced Si atom 3.3 Å from it. Nearest to the guest are 2 O at 1.90 Å and 3 O at 2.14 to 2.15 Å."}, "B": {"r2SCAN_energy_eV": 0.95, "is": "Hf between the sites. Nearest to the guest are 6 O at 1.88 to 2.21 Å."}, "C": {"r2SCAN_energy_eV": 0.98, "is": "Hf between the sites. Nearest to the guest are 6 O at 2.00 to 2.10 Å."}, "D": {"r2SCAN_energy_eV": 1.12, "is": "Hf between the sites. Nearest to the guest are 5 O at 1.88 to 2.14 Å."}, "E": {"r2SCAN_energy_eV": 1.15, "is": "Hf 0.3 Å from a site of Zr, with a displaced Zr atom 3.0 Å from it. Nearest to the guest are 8 O at 1.97 to 2.41 Å."}}, "hops": [{"hop": 1, "between": ["C", "C"], "largest_moves": "Hf by 1.6 Å", "r2SCAN_energies_along_it_eV": [0.98, 1.01, 1.2, 1.01, 0.98], "is_the_highest": true}], "a_sequence_of_hops_that_repeats": [1], "at_the_highest_saddle": "Nearest to the guest are 4 O at 1.99 to 2.03 Å and 2 O at 2.25 Å.", "r2SCAN_top_of_the_lowest_path_found_that_passes_through_A_as_relaxed_eV": 1.65}, "r2SCAN_as_relaxed_by_sites_in_the_supercell_eV": {"96": 1.08, "324": 1.2, "96, for the larger cell's form and saddle": 1.08}, "structures": {"about": "The cells are the host's r²SCAN ones. The atoms are those within 4.5 Å of the guest, in Å from it, as r²SCAN relaxed them. The saddle needn't lie beside the lowest form.", "space_group": "I4_1/amd (141)", "conventional_cell_ang": [[6.624, 0.0, 0.0], [0.0, 6.624, 0.0], [0.0, 0.0, 5.988]], "supercell_ang": [[-9.935, 9.935, 8.982], [9.935, -9.935, 8.982], [9.935, 9.935, -8.982]], "lowest_form": ["Hf 0.00 0.00 0.00", "O 0.94 -0.17 1.64", "O -0.52 1.55 -0.97", "O -0.32 -2.11 -0.05", "O 0.80 -0.78 -1.84", "O -2.02 -0.01 0.75", "O 2.02 1.28 -0.71", "Si 0.94 -2.27 -1.13", "O -2.35 -0.88 -1.55", "O 1.01 2.43 1.49", "O 2.11 -2.24 -0.03", "Zr 0.78 1.27 -2.77", "Zr -2.58 1.30 -1.31", "Zr 0.93 -2.28 2.03", "Si -2.39 1.23 1.83", "Si 2.13 2.46 0.37", "O -1.18 1.28 2.90", "O -1.22 -2.20 2.27", "Zr -2.52 -2.24 0.37", "O -2.53 2.40 0.73", "O -1.28 1.16 -3.20", "Zr 0.87 1.11 3.41", "O 0.85 -0.99 3.87", "O 0.79 3.30 -2.33", "O 0.86 -3.34 -2.29", "Si -2.42 -2.11 -2.64", "O 4.17 -0.05 0.72", "O 2.95 1.05 2.98", "O 2.99 -2.17 2.30", "O 2.93 1.15 -3.08", "O -2.43 -3.33 -1.56", "O -1.20 -2.11 -3.71", "O -2.53 3.33 -1.63"], "highest_saddle": ["Hf 0.00 0.00 0.00", "O -0.54 1.87 -0.42", "O 1.87 -0.54 0.42", "O -1.78 -0.45 0.87", "O -0.45 -1.78 -0.87", "O 0.45 1.38 1.73", "O 1.38 0.45 -1.73", "Si -1.89 -1.89 0.00", "O -1.59 0.33 -2.26", "O 0.33 -1.59 2.26", "Zr 2.00 2.00 0.00", "Si -1.82 1.74 -1.51", "Si 1.74 -1.82 1.51", "Zr -1.89 1.84 1.59", "Zr 1.84 -1.89 -1.59", "O -2.96 1.77 -0.38", "O 1.77 -2.96 0.38", "O -2.95 -1.84 -1.16", "O -1.84 -2.95 1.16", "Si 1.57 1.61 -2.94", "Si 1.61 1.57 2.94", "O -1.69 0.44 3.34", "O 0.44 -1.69 -3.34", "O 1.71 2.88 -1.92", "O 2.88 1.71 1.92", "Zr -1.73 -1.71 -3.05", "Zr -1.71 -1.73 3.05", "O 1.62 3.85 0.46", "O 3.85 1.62 -0.46", "O -1.76 2.86 -2.64", "O 2.86 -1.76 2.64", "O -1.68 3.80 1.11", "O 3.80 -1.68 -1.11", "O 0.36 1.64 -4.01", "O 1.64 0.36 4.01"]}, "warnings_in_any_run_including_those_set_aside": {"cutoff_below_recommended": "The cutoff of 420 eV is below the recommended 500 eV.", "changed_orbitals": "An atom's p, d or f electrons moved to other orbitals or atoms between two SCF runs.", "lost_moment": "An atom or the cell lost its initial magnetic moment.", "neb_end_point": "The first end point is at least 0.031 eV higher than another geometry on the same side of the energy maximum, so the barrier from this end point is underestimated."}, "run_times": ["a first look at one charge, with several r²SCAN relaxations side by side, in our DFT code (97 atoms): 341 s on 16 vCPUs (AMD EPYC).", "a stretch of the search, which is many r²SCAN relaxations and elastic bands, in our DFT code, 3 runs (97 to 325 atoms): 685 to 6,463 s each on 16 vCPUs (AMD EPYC).", "r²SCAN single point, in our DFT code, 2 runs (97 atoms): 22 s each on 16 vCPUs (AMD EPYC).", "r²SCAN single point, at the higher cutoff and on the finer mesh, in our DFT code, 2 runs (325 atoms): 102 to 122 s each on 16 vCPUs (AMD EPYC).", "relaxations in r²SCAN and then in HSE06, in our DFT code (97 atoms): 80 s on 16 vCPUs (AMD EPYC).", "elastic bands in r²SCAN and then in HSE06, with their ends' relaxations, in our DFT code (97 atoms): 416 s on 16 vCPUs (AMD EPYC).", "HSE06 single point, in our DFT code (97 atoms): 57 s on 16 vCPUs (AMD EPYC).", "r²SCAN single points that test a closed shell against spin-polarised states, in our DFT code, 3 runs (97 to 325 atoms): 54 to 255 s each on 16 vCPUs (AMD EPYC)."]}